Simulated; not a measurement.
{"formula": "Ni2FePaO6", "space_group": "R3", "property": "effective masses", "method": {"name": "r²SCAN+U without spin–orbit coupling or phonons, as the bare bands' conductivity masses, averaged over each edge's carriers at 300 K", "program": "The DFT code and BoltzTraP2 26.3.1", "known_error": "We have no test on magnets or on bands as narrow as its electrons', whose masses depend strongly on the functional and the U, and whose real carriers often hop as small polarons."}, "notes": ["A carrier's mass is the harmonic mean over directions.", "The distance to the next band is the least at one k-point, among the states within 0.1 eV of the edge.", "A density-of-states mass is that of one band with both spins which would hold as many carriers.", "The moments are held in their order, which a real crystal may have lost at 300 K. Another order, even of nearly the same energy, can halve or double a heavy mass.", "These masses can depend strongly on the U, and with the same U two codes differed by a quarter in one of our tests. Real carriers in such a crystal may hop as small polarons, which are left out.", "In reality an actinide's 5f bands are much changed by spin–orbit coupling and by correlation, which are left out, so the figures for any edge that is made of them are only a rough guide.", "Coordinates of k are in the reciprocal axes of the conventional cell.", "The remaining notes are on the crystal's structure and ground state.", "Few compounds of Pa have been made, so a missing competing phase is likelier than usual.", "In our tests on oxides, the gap in r²SCAN with a U missed measured ones by 0.5 eV on average, and was about as often too wide as too narrow.", "r²SCAN+U can choose the wrong magnetic order, or give one to a crystal that really has none."], "values": {"electron_mass_mₑ": 23, "electron_masses_by_direction_mₑ": {"in the ab plane": 28, "along c": 16}, "electron_density_of_states_mass_mₑ": 21, "effective_density_of_conduction_states_at_300_K_per_cm3": 2.4e+21, "conduction_bottom_at": "zone-boundary point k = (0, 0.5, 1)", "distance_to_the_next_conduction_band_of_its_spin_eV": 0.0, "distance_to_the_conduction_bottom_of_the_other_spin_eV": 0.54, "hole_mass_mₑ": 1.9, "hole_masses_by_direction_mₑ": {"in the ab plane": 1.8, "along c": 2.0}, "hole_density_of_states_mass_mₑ": 2.6, "effective_density_of_valence_states_at_300_K_per_cm3": 1e+20, "valence_top_at": "zone-boundary point k = (0.5, 0, 0.5)", "distance_to_the_next_valence_band_of_its_spin_eV": 0.36, "distance_to_the_valence_top_of_the_other_spin_eV": 0.18}, "structure": {"cell": {"a": 5.249, "c": 14.244}, "sites": [["Ni", "3a", 0, 0, 0], ["Ni", "3a", 0, 0, 0.4994], ["Fe", "3a", 0, 0, 0.702], ["Pa", "3a", 0, 0, 0.2042], ["O", "9b", 0.0218, 0.7183, 0.6011], ["O", "9b", 0.0221, 0.3508, 0.7644]], "relaxed_in": "r²SCAN+U (U = 2.4 eV on Ni and 2.5 eV on Fe)", "starting_structure": "a calculated one from the Alexandria database"}, "ground_state": {"method": "r²SCAN+U", "program": "dft", "energy_above_hull_meV_per_atom": 85, "magnetic_order": "ferrimagnetic"}, "run_times": {"this_property": ["r²SCAN+U single point with band energies, 5 runs (10 atoms, 7×7×7 k-mesh, spin-polarised): from 33 s (bands at 292 k-points) to 77 s (bands at 266 k-points) on 16 vCPUs, summing to 4.6 min.", "BoltzTraP2, band interpolation and Boltzmann transport (10 atoms, 8 bands, 596 irreducible k-points): 10 s on 4 vCPUs (AMD EPYC).", "Together these used 74 vCPU-minutes."]}}